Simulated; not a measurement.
{"fragment": "CCHCHCHCC", "formula": "C6H3", "face": "Ir(100)", "about": "Part of a network of reactions for the thermal atomic layer deposition of Ir on itself. The slab was cut from the crystal at rev-vdW-DF2's lattice (a = 3.859 Å), and is 7.7 Å thick, with its lowest 60% of atoms held. In rev-vdW-DF2 its surface energy is 22% above that of the lowest face that was tried, (111). In rev-vdW-DF2's tests of this slab with Cl, CO and an adatom, a finer k-mesh than the energies' moved an energy of adsorption by up to 0.009 eV (0.5%), a wider cell (where the site was the same) by 0.02 eV (0.9%), and more held layers by 0.06 eV (3.3%), where the percentages are of those energies' mean size. This face is as it was cut. A real clean Ir(100) takes on a denser, nearly hexagonal top layer, which many adsorbates undo, and which wasn't calculated.", "method": "Plane-wave PAW DFT. rev-vdW-DF2 made the structures and vibrations, from starts that learned potentials proposed, and r²SCAN+rVV10, optB88-vdW and RPBE are single points on those structures. optB88-vdW is close kin to rev-vdW-DF2, so their agreement shows little, and RPBE has no dispersion, so it binds large fragments too weakly. A star marks what is adsorbed. Each fragment is alone in its cell on a clean face, where a film that grows is crowded and rough. Energies are electronic, with no zero-point energy unless they say so. The slab is Ir80, with its lowest 48 atoms held, in a cell of 1.19 nm² by 25 Å, with a dipole correction. Its k-mesh is 2×2 shifted for structures and 3×3 shifted for energies, which are extrapolated from a Gaussian smearing of 0.2 eV. Each energy had a search for lower electronic states. rev-vdW-DF2's also tested for a magnet, and the other methods have spin only where it found one. Free molecules and solids were relaxed in rev-vdW-DF2 too, in cells and meshes of their own, and each method has one cutoff for them and the slab. Atoms count as bonded within 1.22 times the sum of their covalent radii plus 0.1 Å, and hollows of different stacking aren't told apart. Wavenumbers are with the slab held still, so by the reduced mass the stretch of a bond to one of its atoms is too low, by up to about half where that atom is much the lighter.", "search": "The learned potential PET-MAD relaxed 112 starts, which were made by docking it at random sites. It then tried 96 changes to the lowest. Another learned potential relaxed 144 more starts. DFT relaxed 5 of the proposed structures.", "known_errors": ["Against 9 binding energies of H, O and small molecules on Ru, Rh and Ir, derived from measurements, the mean absolute error was 0.33 eV (29% of the mean size) in rev-vdW-DF2, 0.49 (43%) in r²SCAN+rVV10, 0.33 (29%) in optB88-vdW and 0.29 (25%) in RPBE. In rev-vdW-DF2, all of them were too strong. RPBE's error is mostly that of NH₃ and two alkanes, which it binds too weakly or not at all. In rev-vdW-DF2, 7 differences between them of over 0.2 eV (0.61 on average) were 25% off, and 100% had the right sign. So rev-vdW-DF2 missed our pass mark (0.2 eV and 25%, with differences under 50% off and 85% right in sign). Trends between faces are barely tested. No measured case had a halogen, a precursor or a large ligand, or was on Mo or a compound.", "A random 75 early fragments were searched again, about three times as hard and from another seed. In rev-vdW-DF2 that found a state over 0.1 eV lower (3% of a mean formation energy) in 6 of them, by at most 0.8 eV. The larger ones among them had had about 50 to 65 starts on PET-MAD, where later ones have 112."], "first_starts_that_became_something_else_on_PET-MAD": {"CCCHCHCC* + H*": 4, "cyclo[C(C)CCHCHCH]*": 2, "CCHCCHCC* + H*": 2, "[C][C][CH]1[C]2[CH][CH]21*": 1}, "formation_energy_eV": {"reaction": "6 CH4(g) → CCHCHCHCC* + 10.5 H2(g)", "rev-vdW-DF2": 5.5, "r²SCAN+rVV10": 6.04, "optB88-vdW": 5.8, "RPBE": 7.62, "range": "2.12 eV, 34% of their mean size (0.54 eV without RPBE)", "signs": "agree"}, "in_rev-vdW-DF2": {"bonded": "C to 3 Ir; C to 2 Ir; C to 1 Ir (×3); C to 4 Ir", "bonds_to_the_slab_Å": {"C1–Ir(s)": [2.02, 2.04, 2.49], "C2–Ir(s)": [2.03, 2.17], "C3–Ir(s)": [2.23], "C5–Ir(s)": [2.17], "C7–Ir(s)": [2.18], "C9–Ir(s)": [2.09, 2.16, 2.19, 2.32]}, "own_bonds_Å": {"C1–C2": 1.43, "C2–C3": 1.44, "C3–H4": 1.1, "C3–C5": 1.49, "C5–H6": 1.1, "C5–C7": 1.51, "C7–H8": 1.1, "C7–C9": 1.46}, "bader_charge_e": -0.95, "bader_charges_e": {"C1": -0.31, "C2": -0.25, "C3": -0.05, "H4": 0.07, "C5": -0.07, "H6": 0.06, "C7": -0.04, "H8": 0.07, "C9": -0.44}, "work_function_eV": {"clean": 5.81, "with_it": 5.15}, "d_band_centre_of_the_bonded_atoms_when_clean_eV": -2.02, "largest_move_of_a_slab_atom_Å": 0.15, "wavenumbers_cm-1": "191 249 309 319 362 396 418 457 473 503 547 564 683 777 816 864 917 988 1078 1106 1226 1240 1286 1356 2979 2982 3031", "poses_and_their_eV_above_it_on_the_structures_mesh": [["C to 3 Ir; C to 2 Ir; C to 1 Ir (×3); C to 4 Ir", 0.0], ["C to 3 Ir; C to 2 Ir; C to 1 Ir; C to 4 Ir", 0.08], ["C to 4 Ir (×2); C to 1 Ir", 0.25], ["C to 2 Ir (×3)", 0.53]], "structure_Å": "C1 0.00 0.00 1.18; C2 0.07 1.39 1.52; C3 -0.87 2.29 2.12; H4 -1.59 1.86 2.83; C5 -0.85 3.78 2.06; H6 -1.65 4.20 2.70; C7 0.35 4.68 1.97; H8 1.11 4.72 2.76; C9 0.07 5.81 1.09; Ir(s) -1.37 -1.06 0.11; Ir(s) 1.35 -1.06 0.10; Ir(s) 1.44 1.69 0.06; Ir(s) -1.51 1.68 0.07; Ir(s) -1.42 4.36 0.05; Ir(s) 1.35 4.37 0.06; Ir(s) -1.36 7.08 0.08; Ir(s) 1.34 7.11 0.06"}, "run_times": ["a search for a fragment's poses with the learned potential PET-MAD (89 atoms): 832 s on 16 vCPUs (Intel Xeon).", "relaxations with a learned potential, and not DFT (89 atoms): 23 s on one shared H100.", "rev-vdW-DF2 relaxation of a slab, 6 runs (80 to 89 atoms): 58 to 449 s each on 16 vCPUs (AMD EPYC, Intel Xeon).", "rev-vdW-DF2 single point on a slab, with a search for lower electronic states, 4 runs (80 to 89 atoms): 29 to 1,275 s each on 16 vCPUs (AMD EPYC, Intel Xeon).", "r²SCAN+rVV10 single point on a slab, with a search for lower electronic states, 2 runs (80 to 89 atoms): 193 s each on 16 vCPUs (AMD EPYC).", "optB88-vdW single point on a slab, with a search for lower electronic states, 2 runs (80 to 89 atoms): 49 to 118 s each on 16 vCPUs (AMD EPYC).", "RPBE single point on a slab, with a search for lower electronic states, 2 runs (80 to 89 atoms): 48 to 56 s each on 16 vCPUs (AMD EPYC).", "rev-vdW-DF2 force constants of an adsorbate by finite differences in the DFT code, 2 runs (89 atoms): 667 to 1,285 s each on 16 vCPUs (AMD EPYC, Intel Xeon)."]}